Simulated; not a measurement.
{"formula": "Ag2MnF5", "space_group": "C2/c", "property": "effective masses", "method": {"name": "r²SCAN+U without spin–orbit coupling or phonons, as the bare bands' conductivity masses, averaged over each edge's carriers at 300 K", "program": "The DFT code and BoltzTraP2 26.3.1"}, "notes": ["A carrier's mass is the harmonic mean over directions.", "The distance to the next band is the least at one k-point, among the states within 0.1 eV of the edge.", "The moments are held in their order, which a real crystal may have lost at 300 K. Another order, even of nearly the same energy, can halve or double a heavy mass.", "Values are capped at 50 mₑ. A heavier mass is only rough, and the interpolation's noise can make it far too light.", "These masses can depend strongly on the U, and with the same U two codes differed by a quarter in one of our tests. Real carriers in such a crystal may hop as small polarons, which are left out.", "Coordinates of k are in the reciprocal axes of the conventional cell.", "The remaining notes are on the crystal's structure and ground state.", "In our tests on five chlorides and bromides, the gap in r²SCAN with a U was up to 1.5 eV too narrow. We have tested no fluoride, whose gap may be several eV too narrow.", "r²SCAN+U can choose the wrong magnetic order, or give one to a crystal that really has none."], "caution": "Some of these results are doubtful; see the notes after them.", "values": {"electron_mass_mₑ": 9.0, "electron_masses_by_direction_mₑ": {"along b": 3.3, "at 11° from the normal to the bc plane": "over 50", "at 11° from c": "over 50"}, "electron_density_of_states_mass_mₑ": 14, "effective_density_of_conduction_states_at_300_K_per_cm3": 1.3e+21, "conduction_bottom_at": "zone-boundary point k = (0.5, 0.5, −0.5)", "distance_to_the_next_conduction_band_of_its_spin_eV": 0.85, "hole_mass_mₑ": 9.7, "hole_masses_by_direction_mₑ": {"along c": 4.9, "along b": 13, "normal to the bc plane": 36}, "hole_density_of_states_mass_mₑ": 11, "effective_density_of_valence_states_at_300_K_per_cm3": 8.9e+20, "valence_top_at": "Γ", "distance_to_the_next_valence_band_of_its_spin_eV": 0.0}, "structure": {"cell": {"a": 10.846, "b": 5.484, "c": 8.093, "beta": 112.79}, "sites": [["Ag", "8f", 0.1464, 0.4723, 0.325], ["Mn", "4a", 0, 0, 0], ["F", "4e", 0, 0.1036, 0.25], ["F", "8f", 0.1299, 0.2356, 0.0354], ["F", "8f", 0.1363, 0.2346, 0.5995]], "relaxed_in": "r²SCAN+U (U = 1.7 eV on Mn)", "starting_structure": "a calculated one from the Open Quantum Materials Database"}, "ground_state": {"method": "r²SCAN+U", "program": "dft", "energy_above_hull_meV_per_atom": 0, "magnetic_order": "antiferromagnetic"}, "notes_on_the_results": {"notes": ["Electrons, whose edge lies at the zone-boundary point k = (0.5, 0.5, −0.5): 3.26 mₑ along b, 52 at 11° from the normal to the bc plane and 140 at 11° from c, with a harmonic mean of 9.00. Their density-of-states mass, with all bands and valleys, is 13.8 mₑ. At the edge's own wavevector, the next band of its spin lies 1.94 eV higher. Among the states within 0.1 eV of the edge, that vertical distance falls to about 0.85 eV.", "HSE06 puts the conduction bottom at zone-boundary point k = (0.5, 0.5, 0), so the electrons' masses may differ from these.", "The gap of these bands, 1.88 eV, is well under HSE06's, 3.63, but HSE06 can overstate the gaps of such compounds, so either may be the nearer."], "on_the_method": {"known_error": "We have no test on magnets or on bands as narrow as its electrons' and holes', whose masses depend strongly on the functional and the U, and whose real carriers often hop as small polarons."}}, "run_times": {"this_property": ["r²SCAN+U single point with band energies, 5 runs (16 atoms, 200 k-points, spin-polarised): from 36 s (bands at 122 k-points) to 75 s (bands at 320 k-points) on 16 vCPUs (AMD EPYC), summing to 4.7 min.", "BoltzTraP2, band interpolation and Boltzmann transport (16 atoms, 20 bands, 569 irreducible k-points): 15 s on 4 vCPUs (Intel Xeon).", "Together these used 76 vCPU-minutes."]}}